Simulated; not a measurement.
{"formula": "RuRh2Pd2", "space_group": "P-3m1", "property": "Bader charges", "method": {"name": "r²SCAN, with Bader's analysis of the density", "program": "our DFT code", "known_error": "In our tests on over 100 crystals, our DFT code's and VASP's mean charges of an element differed by 0.01 e in the median, and by about 0.3 e at most, in perchlorates, where our DFT code's match a calculation with all the electrons."}, "notes": ["A Bader charge is not an oxidation state: in a salt it's usually smaller, and in an alloy it also counts how the atoms share the space.", "Our own script averages the atoms' charges, and gives any maximum of the density on a bond between two like atoms of a non-metal or metalloid to those atoms.", "Electrons between the atoms, as in an electride, count as an atom's unless the density has a maximum there."], "structure": {"cell": {"a": 2.704, "c": 11.176}, "sites": [["Ru", "1a", 0, 0, 0], ["Rh", "2d", "1/3", "2/3", 0.1897], ["Pd", "2d", "1/3", "2/3", 0.6055]], "relaxed_in": "r²SCAN", "starting_structure": "a calculated one from the Alexandria database"}, "values": {"mean_charges_e": {"Ru": 0.18, "Rh": -0.03, "Pd": -0.06}, "mean_basin_volumes_Å3": {"Ru": 13.2, "Rh": 14.0, "Pd": 14.8}}, "ground_state": {"method": "r²SCAN", "program": "our DFT code", "energy_above_hull_meV_per_atom": 28, "magnetic_order": "none"}, "run_times": {"this_property": ["Our DFT code, r²SCAN single point with Bader charges (5 atoms, 1,620 k-points): 18 s on 4 vCPUs (AMD EPYC)."]}}